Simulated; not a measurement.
{"formula": "CuNpI6", "space_group": "C2/m", "property": "a calculation that gave no result", "of": {"calculation": "a calculation of field gradients", "settings": {"element": "Cu", "spin_orbit": false}}, "method": {"name": "a calculation of field gradients, for the crystal as relaxed in r²SCAN+U+rVV10 (U = 3 eV on Cu)", "program": "dft"}, "notes": ["The remaining notes are on the crystal's structure and ground state.", "A partly filled 5f shell has several states in r²SCAN, and a calculation can end in one that is up to 0.1 eV per atom above the lowest, with another gap and another ranking of the magnetic orders.", "The ground state's moments on neptunium are the spins alone, without the orbital moments that spin–orbit coupling brings. The real moments on neptunium, and their order, may be quite different, or they may vanish.", "r²SCAN puts the filled 5f levels of neptunium too high and the empty ones too low, so the real gap may be much wider than r²SCAN's, as it was by 1.5 to 2 eV in our tests of three dioxides.", "The ground state leaves out spin–orbit coupling, which may narrow its gap.", "r²SCAN+U+rVV10 can choose the wrong magnetic order, or give one to a crystal that really has none."], "caution": "The crystal's structure or ground state is in some doubt; see the notes after the results.", "structure": {"cell": {"a": 7.386, "b": 12.168, "c": 7.425, "beta": 112.71}, "sites": [["Cu", "2a", 0, 0, 0], ["Np", "2d", 0, 0.5, 0.5], ["I", "4i", 0.2667, 0, 0.7404], ["I", "8j", 0.217, 0.1623, 0.227]], "relaxed_in": "r²SCAN+U+rVV10 (U = 3 eV on Cu)", "starting_structure": "a guess, made by putting other elements into a known structure and scaling its cell"}, "ground_state": {"method": "r²SCAN+U+rVV10", "program": "dft", "energy_above_hull_meV_per_atom": 71, "magnetic_order": "ferrimagnetic", "kind_of_order_is_decided_in_this_method": false}, "notes_on_the_results": {"notes": ["The electrons settled in another state when they were calculated again.", "The remaining notes are on the crystal's structure and ground state.", "The magnetic order is undecided, since the states that were compared may fill their orbitals differently."]}, "run_times": {"this_calculation": ["r²SCAN+U+rVV10 single point with electric field gradients, 3 runs (8 atoms, 288 k-points, spin-polarised): 1.8 to 2.2 min each on 16 vCPUs (Intel Xeon), summing to 6.0 min."]}}